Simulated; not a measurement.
{"formula": "Ba2Mg7F18", "space_group": "P-1", "property": "dielectric response", "method": {"name": "r²SCAN perturbation theory, at 0 K", "program": "dft", "known_error": "In our tests against measurements, in r²SCAN, electronic permittivities of main-group and closed-shell compounds were typically 4% too high (65 crystals), and static ones under 20 were 4% off (85, mostly measured at room temperature)."}, "notes": ["The indices and the reflectance, at normal incidence, hold well below the gap and above the vibrations, and the polarisability is by Clausius and Mossotti's relation. A single permittivity is a mean over directions, and the single index and the reflectance follow from the mean electronic permittivity. The principal indices are listed lowest first, and the birefringence is their spread.", "Tensors have x along a and y in the plane of a and b, and a Born tensor is that of the atom at its site's listed position, with a row for each direction of the field. An element's sites are numbered in the structure's order.", "The listed frequencies are harmonic, at Γ and transverse, with each degenerate set given once. Stability away from Γ wasn't calculated.", "The remaining notes are on the crystal's structure and ground state.", "The gap of a halide in r²SCAN is typically 25 to 35% too narrow, by our tests."], "values": {"static_permittivity": 7.49, "electronic_permittivity": 2.11, "ionic_permittivity": 5.38, "refractive_index": 1.45, "principal_refractive_indices": [1.449, 1.455, 1.457], "birefringence": 0.008, "reflectance_below_the_gap": 0.034, "electronic_polarisability_Å3_per_formula_unit": 21.2, "static_permittivity_tensor": [[7.2, 0, -0.02], [0, 7.78, -0.44], [-0.02, -0.44, 7.5]], "electronic_permittivity_tensor": [[2.12, 0, 0], [0, 2.11, 0.01], [0, 0.01, 2.11]], "born_charges_e": [{"site": "Ba", "mean": 2.61, "tensor": [[2.65, 0.02, 0.02], [0.02, 2.6, 0.06], [0.03, 0.05, 2.57]]}, {"site": "Mg1", "mean": 2.01, "tensor": [[2.04, -0.11, -0.06], [-0.07, 2.05, 0], [-0.06, 0, 1.96]]}, {"site": "Mg2", "mean": 1.98, "tensor": [[2.05, 0.04, -0.09], [0.02, 1.91, 0.01], [-0.08, 0.02, 1.98]]}, {"site": "Mg3", "mean": 2.02, "tensor": [[1.99, 0.01, 0.01], [0.02, 2.04, -0.02], [0.02, -0.02, 2.05]]}, {"site": "Mg4", "mean": 2.02, "tensor": [[1.98, 0.01, -0.01], [-0.01, 2.04, 0.01], [-0.05, 0.03, 2.04]]}, {"site": "F1", "mean": -1.08, "tensor": [[-1.07, 0.02, 0.02], [0.02, -1.18, 0.05], [0, 0.05, -1.0]]}, {"site": "F2", "mean": -1.03, "tensor": [[-1.15, -0.08, -0.06], [-0.09, -0.9, -0.12], [-0.06, -0.12, -1.05]]}, {"site": "F3", "mean": -1.09, "tensor": [[-1.03, -0.01, -0.01], [-0.01, -1.19, 0.05], [-0.01, 0.04, -1.05]]}, {"site": "F4", "mean": -1.05, "tensor": [[-1.04, -0.07, 0.03], [-0.07, -0.87, -0.12], [0.02, -0.12, -1.24]]}, {"site": "F5", "mean": -1.1, "tensor": [[-1.16, -0.08, 0.03], [-0.08, -1.1, 0.08], [0.02, 0.08, -1.03]]}, {"site": "F6", "mean": -1.06, "tensor": [[-0.99, 0.08, -0.01], [0.08, -1.13, 0.08], [-0.01, 0.08, -1.05]]}, {"site": "F7", "mean": -1.06, "tensor": [[-0.96, -0.01, 0.01], [-0.01, -1.05, 0.05], [0.03, 0.05, -1.18]]}, {"site": "F8", "mean": -1.1, "tensor": [[-1.18, 0.06, 0.04], [0.07, -1.01, 0.03], [0.05, 0.03, -1.09]]}, {"site": "F9", "mean": -1.06, "tensor": [[-1.11, 0.06, 0.05], [0.07, -1.17, -0.17], [0.06, -0.17, -0.92]]}], "infrared_active_frequencies_cm-1": [91, 103, 110, 152, 158, 165, 179, 183, 197, 204, 209, 219, 231, 245, 246, 251, 266, 270, 283, 287, 310, 318, 336, 351, 363, 365, 403, 407, 424, 431, 449, 454, 459, 476, 479, 487, 509, 520, 555], "permittivity_that_each_adds": [1.13, 0.74, 0.88, 0.03, 0.05, 0.09, 0.03, 0.02, 0.06, 0.05, 0.09, 0.08, 0.04, 0.2, 0.03, 0.13, 0.03, 0.01, 0.05, 0.05, 0.1, 0.06, 0.18, 0.11, 0.09, 0.08, 0.17, 0.01, 0.05, 0.16, 0.05, 0.12, 0.11, 0.08, 0.06, 0.01, 0.05, 0.04, 0.06], "other_optical_frequencies_cm-1": [76, 83, 101, 117, 140, 147, 156, 170, 184, 184, 201, 208, 219, 232, 236, 243, 247, 260, 265, 281, 288, 309, 323, 343, 348, 356, 368, 381, 399, 413, 427, 433, 453, 464, 479, 492, 507, 529, 558], "highest_polar_longitudinal_frequency_cm-1": 618}, "structure": {"cell": {"a": 6.917, "b": 7.177, "c": 7.421, "alpha": 94.48, "beta": 92.65, "gamma": 116.19}, "sites": [["Ba", "2i", 0.3138, 0.6893, 0.1326], ["Mg", "1a", 0, 0, 0], ["Mg", "2i", 0.18, 0.3828, 0.695], ["Mg", "2i", 0.1912, 0.8754, 0.6802], ["Mg", "2i", 0.389, 0.2704, 0.3789], ["F", "2i", 0.0789, 0.2781, 0.9233], ["F", "2i", 0.0955, 0.1312, 0.257], ["F", "2i", 0.1045, 0.6065, 0.7783], ["F", "2i", 0.103, 0.7714, 0.4291], ["F", "2i", 0.2796, 0.0097, 0.9405], ["F", "2i", 0.2901, 0.1734, 0.6183], ["F", "2i", 0.3232, 0.5118, 0.4775], ["F", "2i", 0.4777, 0.5595, 0.8184], ["F", "2i", 0.4933, 0.9213, 0.6805]], "relaxed_in": "r²SCAN", "starting_structure": "a calculated one from the Open Quantum Materials Database"}, "ground_state": {"method": "r²SCAN", "program": "dft", "energy_above_hull_meV_per_atom": 0, "magnetic_order": "none"}, "notes_on_the_results": {"notes": ["Of the 5.38 that the ions add to the mean permittivity, 1.13 comes from the vibration at 91 cm⁻¹ (kinetic energy 62% Ba, 28% F and 10% Mg), 0.88 from that at 110 cm⁻¹ (61% Ba and 29% F) and 0.74 from that at 103 cm⁻¹ (61% Ba, 27% F and 13% Mg). The polar vibrations' mean frequency, weighted by what each adds and taken over inverse squares, is 131 cm⁻¹.", "The lowest optical vibration's kinetic energy is 96% Ba, and the highest one's 62% F and 38% Mg.", "The structure's symmetry forbids piezoelectricity."]}, "run_times": {"this_property": ["r²SCAN DFPT Γ-point phonons, permittivity and Born charges with their ground state (27 atoms, 36 k-points, further k-points of its own for the field's response): 95 s on 16 vCPUs (Intel Xeon)."]}}